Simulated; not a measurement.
{"material": "amorphous In₂O₃ on GaN", "family": "amorphous insulators on GaN and silicon carbide", "design": {"channel": "GaN", "host": "In", "guest": null, "share": 0.3, "nitrogen": 0}, "what": "one cell of amorphous In₂O₃", "formula": "In46O69", "method": "Quenched from the melt with the learned potential PET-MAD, which also gave the vibrations, and relaxed with its cell in r²SCAN (our DFT code). The gap with vibrations is from one snapshot, so its difference from the gap at rest is noisy. A gap is at Γ. It passes over one filled level for every 20 anions, and up to as many empty ones that are spread over fewer than ten atoms. The optical permittivity is from r²SCAN in VASP.", "check_against_measurements": {"summary": "Barriers for holes were compared with 18 photoemission values from three groups, mostly of simple oxides on GaN. A change of insulator within one group's values was 0.63 eV off, against 1.03 eV for predicting no change, but among the metal oxides alone it was hardly better than predicting no change. Barriers for electrons failed the same check (1.6 eV off, no better than no change), and oxynitrides, the interface's own dipole and the other properties are unchecked.", "properties": {"barrier for holes": {"bar": "missed, with an error in a change of 0.63 eV, where 0.5 was allowed and predicting no change gives 1.03", "least_change_taken_as_resolved": "0.65 eV"}}, "failed": {"barrier for electrons": "an error in a change of 1.63 eV, against a bar of 0.50 and 1.60 for predicting no change"}}, "known_limit": "Against 12 measured cases on GaN and SiC, ten of this method's conduction edges were within about 0.8 eV, as often high as low. MgO's was about 3 eV too low, and that of an oxide of Al and Ti 1.5 eV too high. So a change in the barrier for electrons between insulators was no better than predicting none.", "caveats": ["By our own rule, a cell is partly crystallised if its cations' strongest Bragg peak is over half a perfect crystal's. Glassy ones have 0.15 to 0.4 of it, and some lie between.", "The hybrid's gaps of these glasses can miss those of real films by about 2 eV either way. Silica's is 9.9 eV against a measured 8.9 (Afanas'ev and Stesmans, 2000), and MgO's barriers on GaN are 2.3 eV for holes and 0.1 for electrons, against a measured 1.2 and 2.8 (Supardan and colleagues, 2019)."], "quench_ps": 14.1, "partly_crystallised": false, "density_g_cm3": 6.804, "optical_permittivity_zz": 4.72, "gap_ev": {"r2scan": 1.107, "hse06": 2.057, "dielectric_dependent_pbe0": 2.433, "dielectric_dependent_pbe0_with_vibrations": 2.191}, "cations": {"In": {"anions_around": 5.522, "median_bond_angstrom": 2.168}}, "largest_force_left_ev_angstrom": 0.051, "structure_from_learned_potential": {"lattice_angstrom": [[11.586, 0.0, 0.0], [0.0, 11.586, 0.0], [0.0, 0.0, 11.586]], "sites_fractional": [["O", 0.6726, 0.1784, 0.88], ["O", 0.2912, 0.3446, 0.7328], ["O", 0.7707, 0.2407, 0.4389], ["O", 0.2509, 0.7445, 0.5965], ["In", 0.8198, 0.9729, 0.7013], ["In", 0.1479, 0.653, 0.9796], ["In", 0.0511, 0.8082, 0.6971], ["In", 0.695, 0.0613, 0.4484], ["O", 0.502, 0.8366, 0.4925], ["In", 0.547, 0.4912, 0.2754], ["O", 0.9771, 0.6267, 0.3454], ["In", 0.1005, 0.4773, 0.3025], ["In", 0.9759, 0.7308, 0.1931], ["O", 0.1371, 0.0325, 0.0722], ["In", 0.2231, 0.9409, 0.2277], ["In", 0.8553, 0.2546, 0.8597], ["In", 0.95, 0.4584, 0.057], ["O", 0.8099, 0.7981, 0.2012], ["O", 0.2457, 0.5228, 0.8926], ["In", 0.605, 0.7711, 0.3599], ["O", 0.7207, 0.6397, 0.8172], ["In", 0.4881, 0.2685, 0.4562], ["O", 0.8066, 0.3635, 0.9952], ["In", 0.5112, 0.2639, 0.9523], ["O", 0.0569, 0.1161, 0.3232], ["O", 0.3081, 0.6877, 0.0703], ["In", 0.9579, 0.4745, 0.7124], ["In", 0.1594, 0.7561, 0.431], ["O", 0.8592, 0.4901, 0.5328], ["O", 0.1123, 0.5126, 0.6287], ["O", 0.0712, 0.3402, 0.4343], ["O", 0.9382, 0.6574, 0.7015], ["O", 0.1885, 0.9444, 0.4762], ["In", 0.4685, 0.4038, 0.6855], ["O", 0.608, 0.8741, 0.0353], ["O", 0.3175, 0.3213, 0.4494], ["O", 0.2037, 0.1544, 0.8578], ["O", 0.5271, 0.425, 0.8491], ["O", 0.6567, 0.1126, 0.1371], ["In", 0.3062, 0.8632, 0.7383], ["In", 0.8333, 0.5226, 0.3509], ["In", 0.4972, 0.0539, 0.2236], ["O", 0.1827, 0.1796, 0.5879], ["In", 0.3505, 0.6573, 0.2531], ["O", 0.7952, 0.3827, 0.7447], ["O", 0.0015, 0.7992, 0.5227], ["O", 0.7458, 0.8235, 0.6174], ["O", 0.4202, 0.1615, 0.0936], ["In", 0.3555, 0.3126, 0.1764], ["O", 0.4399, 0.1301, 0.8556], ["In", 0.0071, 0.9537, 0.9439], ["In", 0.1836, 0.3383, 0.8878], ["In", 0.4035, 0.5207, 0.9931], ["O", 0.3912, 0.0016, 0.6487], ["O", 0.3414, 0.3463, 0.9945], ["O", 0.5881, 0.3854, 0.0627], ["O", 0.0487, 0.3088, 0.0092], ["O", 0.5193, 0.0949, 0.4186], ["In", 0.2024, 0.1952, 0.3927], ["In", 0.6856, 0.7233, 0.0926], ["O", 0.3554, 0.9043, 0.9012], ["In", 0.6911, 0.021, 0.9703], ["O", 0.0735, 0.8553, 0.2835], ["In", 0.9281, 0.2488, 0.3577], ["O", 0.804, 0.6008, 0.0341], ["O", 0.9422, 0.405, 0.2441], ["O", 0.4801, 0.2249, 0.6403], ["O", 0.1322, 0.9538, 0.7685], ["In", 0.3109, 0.0587, 0.9809], ["O", 0.5053, 0.309, 0.2822], ["O", 0.3186, 0.0723, 0.3168], ["O", 0.3648, 0.5279, 0.6157], ["In", 0.8506, 0.6921, 0.5461], ["In", 0.0568, 0.1872, 0.1397], ["O", 0.3775, 0.9397, 0.1288], ["O", 0.073, 0.5749, 0.1315], ["In", 0.4412, 0.8031, 0.0186], ["O", 0.5805, 0.4056, 0.5377], ["O", 0.7312, 0.66, 0.4174], ["O", 0.8467, 0.0042, 0.3765], ["O", 0.6318, 0.9423, 0.2983], ["In", 0.2393, 0.5928, 0.723], ["In", 0.8853, 0.6872, 0.8821], ["In", 0.5632, 0.084, 0.7293], ["In", 0.3199, 0.1616, 0.7113], ["In", 0.6754, 0.4989, 0.9302], ["In", 0.6257, 0.7725, 0.7452], ["O", 0.1848, 0.2981, 0.2271], ["O", 0.0152, 0.7779, 0.0136], ["O", 0.5561, 0.6837, 0.2081], ["In", 0.0631, 0.1229, 0.7172], ["In", 0.7211, 0.2883, 0.1489], ["O", 0.217, 0.5967, 0.3624], ["O", 0.854, 0.9865, 0.0382], ["In", 0.795, 0.9855, 0.2072], ["O", 0.3145, 0.8156, 0.3313], ["O", 0.7056, 0.0947, 0.6231], ["O", 0.9124, 0.8567, 0.8155], ["O", 0.6576, 0.9437, 0.8049], ["O", 0.8751, 0.1856, 0.1913], ["In", 0.1958, 0.3693, 0.5742], ["In", 0.7456, 0.3549, 0.5752], ["O", 0.5379, 0.6403, 0.9779], ["O", 0.39, 0.4946, 0.179], ["O", 0.0259, 0.3066, 0.766], ["In", 0.3719, 0.9619, 0.4649], ["O", 0.7122, 0.4352, 0.2603], ["O", 0.9199, 0.09, 0.8334], ["In", 0.4222, 0.6826, 0.5472], ["In", 0.0119, 0.9719, 0.4403], ["O", 0.9959, 0.54, 0.8948], ["O", 0.9549, 0.0376, 0.5993], ["O", 0.1757, 0.7334, 0.8135], ["O", 0.4738, 0.6115, 0.3917], ["O", 0.4543, 0.7392, 0.7229]]}, "structure_after_r2scan": {"lattice_angstrom": [[11.506, -0.196, -0.28], [-0.196, 11.677, -0.073], [-0.28, -0.073, 11.61]], "sites_fractional": [["O", 0.6732, 0.1758, 0.8807], ["O", 0.2992, 0.3408, 0.7302], ["O", 0.7658, 0.2416, 0.4315], ["O", 0.2553, 0.7466, 0.5896], ["In", 0.8167, 0.9689, 0.7028], ["In", 0.1517, 0.652, 0.9729], ["In", 0.0517, 0.8121, 0.695], ["In", 0.699, 0.0648, 0.45], ["O", 0.5065, 0.8431, 0.4922], ["In", 0.5446, 0.4666, 0.3316], ["O", 0.9919, 0.6251, 0.3339], ["In", 0.106, 0.4731, 0.2963], ["In", 0.9664, 0.723, 0.1798], ["O", 0.13, 0.0367, 0.069], ["In", 0.2119, 0.9476, 0.2402], ["In", 0.8477, 0.2507, 0.8625], ["In", 0.9544, 0.4584, 0.0539], ["O", 0.8071, 0.8054, 0.1994], ["O", 0.249, 0.525, 0.8859], ["In", 0.6086, 0.7808, 0.3618], ["O", 0.7208, 0.6362, 0.8285], ["In", 0.4702, 0.2481, 0.4635], ["O", 0.8028, 0.3684, 0.9913], ["In", 0.5057, 0.2624, 0.9457], ["O", 0.0617, 0.1118, 0.3048], ["O", 0.3155, 0.6804, 0.0706], ["In", 0.9632, 0.4781, 0.7105], ["In", 0.1501, 0.7445, 0.4228], ["O", 0.8521, 0.4971, 0.5302], ["O", 0.1143, 0.5147, 0.6225], ["O", 0.0644, 0.3324, 0.4298], ["O", 0.9375, 0.6584, 0.705], ["O", 0.1869, 0.9405, 0.46], ["In", 0.4673, 0.4037, 0.6779], ["O", 0.6086, 0.8546, 0.0003], ["O", 0.3118, 0.3258, 0.4668], ["O", 0.2043, 0.1583, 0.8569], ["O", 0.5432, 0.4081, 0.8384], ["O", 0.648, 0.1094, 0.1362], ["In", 0.3123, 0.8662, 0.7439], ["In", 0.8421, 0.5254, 0.3465], ["In", 0.4912, 0.0736, 0.2311], ["O", 0.1782, 0.1676, 0.5838], ["In", 0.3587, 0.6572, 0.2582], ["O", 0.81, 0.3699, 0.7329], ["O", 0.9963, 0.7927, 0.5188], ["O", 0.7348, 0.812, 0.6304], ["O", 0.4107, 0.167, 0.0894], ["In", 0.3554, 0.3163, 0.1716], ["O", 0.4403, 0.1198, 0.8542], ["In", 0.9964, 0.9549, 0.9554], ["In", 0.1857, 0.3415, 0.8801], ["In", 0.4021, 0.5251, 0.0081], ["O", 0.3953, 0.0022, 0.6477], ["O", 0.3411, 0.3536, 0.9929], ["O", 0.5858, 0.3729, 0.0653], ["O", 0.0386, 0.3046, 0.9931], ["O", 0.5181, 0.0848, 0.4251], ["In", 0.1992, 0.2015, 0.3892], ["In", 0.6788, 0.7177, 0.0975], ["O", 0.3476, 0.9007, 0.916], ["In", 0.6789, 0.0206, 0.9723], ["O", 0.0609, 0.8534, 0.2771], ["In", 0.924, 0.2316, 0.3534], ["O", 0.8213, 0.6108, 0.0524], ["O", 0.9383, 0.4059, 0.2367], ["O", 0.4852, 0.2253, 0.6439], ["O", 0.1501, 0.9563, 0.7507], ["In", 0.3018, 0.0571, 0.9808], ["O", 0.4953, 0.2883, 0.2918], ["O", 0.3166, 0.0829, 0.3236], ["O", 0.3819, 0.5413, 0.6236], ["In", 0.8377, 0.6911, 0.5544], ["In", 0.0529, 0.192, 0.1317], ["O", 0.3682, 0.9521, 0.1427], ["O", 0.0852, 0.5728, 0.1256], ["In", 0.437, 0.8182, 0.0484], ["O", 0.5744, 0.4013, 0.518], ["O", 0.7413, 0.669, 0.4005], ["O", 0.8586, 0.0354, 0.3744], ["O", 0.6418, 0.9518, 0.3056], ["In", 0.2475, 0.5991, 0.717], ["In", 0.8898, 0.687, 0.8841], ["In", 0.5662, 0.0849, 0.7261], ["In", 0.3197, 0.1576, 0.7107], ["In", 0.6752, 0.4936, 0.9391], ["In", 0.6255, 0.7741, 0.7747], ["O", 0.1838, 0.3074, 0.2226], ["O", 0.02, 0.7768, 0.011], ["O", 0.5287, 0.7391, 0.1981], ["In", 0.0639, 0.1172, 0.7185], ["In", 0.7217, 0.2924, 0.1502], ["O", 0.2275, 0.5905, 0.3644], ["O", 0.8466, 0.9899, 0.0395], ["In", 0.7942, 0.9888, 0.2081], ["O", 0.3061, 0.8126, 0.3297], ["O", 0.7104, 0.096, 0.6239], ["O", 0.9182, 0.8589, 0.8159], ["O", 0.6617, 0.9501, 0.8018], ["O", 0.8702, 0.189, 0.1808], ["In", 0.1726, 0.3543, 0.5883], ["In", 0.7437, 0.355, 0.5655], ["O", 0.5554, 0.6151, 0.9932], ["O", 0.4071, 0.4927, 0.1965], ["O", 0.0501, 0.3121, 0.7397], ["In", 0.3706, 0.9569, 0.4653], ["O", 0.7041, 0.4358, 0.2692], ["O", 0.9241, 0.0945, 0.8334], ["In", 0.4273, 0.6935, 0.55], ["In", 0.0113, 0.9637, 0.4395], ["O", 0.9951, 0.5384, 0.8927], ["O", 0.9542, 0.0195, 0.6015], ["O", 0.1772, 0.7329, 0.8092], ["O", 0.4917, 0.6225, 0.3963], ["O", 0.4539, 0.7498, 0.7311]]}, "run_times": ["r²SCAN and HSE06 on the channel's crystal in our DFT code (4 atoms): 11 s on 16 vCPUs (Intel Xeon).", "melt, quench and vibrations of the glass with PET-MAD, 6 runs (115 atoms): 1,498 to 3,510 s each on 4 vCPUs (AMD EPYC, Intel Xeon).", "r²SCAN relaxation of the glass in our DFT code, 6 runs (115 atoms): 99 to 531 s each on 16 vCPUs (AMD EPYC, Intel Xeon).", "levels of the glass in our DFT code, once with HSE06 and twice with dielectric-dependent PBE0, 6 runs (115 atoms): 359 to 813 s each on 16 vCPUs (AMD EPYC, Intel Xeon).", "melt and quench of the insulator on the channel with PET-MAD, 10 runs (302 atoms): 942 to 2,006 s each on 16 vCPUs (AMD EPYC, Intel Xeon).", "r²SCAN relaxation of the stack in our DFT code, 10 runs (392 atoms): 394 to 860 s each on 16 vCPUs (AMD EPYC, Intel Xeon)."]}